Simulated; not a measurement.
{"formula": "LaTe3", "space_group": "Cmcm", "property": "sound speeds, the Debye temperature, and rough estimates of the thermal conductivity", "method": {"name": "Christoffel's equation for sound, starting from the crystal as relaxed in BEEF-vdW", "program": "VASP 6.6.1", "run_in": "BEEF-vdW", "by_quantity": ["Debye temperature, longitudinal speed of sound, transverse speed of sound: BEEF-vdW, from the elastic constants"], "in_general": "The elastic constants, from strained cells in the ground state's own method, give the speeds and the Debye temperature. Cahill's model gives the conductivity of a glass, and Slack's formula a rough one for the crystal, with no scattering calculated and the anharmonicity guessed from Poisson's ratio. In our test on 51 measured crystals, with r²SCAN's elastic constants, Slack's was typically off by a factor of 2.6, either way. The ground state's own program gives the stresses. Our own scripts fit the elastic constants to them, and apply the published formulas."}, "caution": "Some of these results are doubtful; see the notes after them.", "values": {"longitudinal_sound_speed_of_a_polycrystal_in_km/s": 2.8, "shear_sound_speed_of_a_polycrystal_in_km/s": 1.6, "Debye_mean_of_the_sound_speeds_in_km/s": 1.61, "highest_sound_speed_in_any_direction_in_km/s": 4.09, "lowest_sound_speed_in_any_direction_in_km/s": 1.08, "acoustic_impedance_of_a_polycrystal_in_MRayl": 17.9, "Debye_temperature_from_the_elastic_constants_in_K": 149, "least_lattice_thermal_conductivity_at_300_K_by_Cahill's_model_in_W/(m_K)": 0.31, "lattice_thermal_conductivity_at_300_K_by_Slack's_formula_in_W/(m_K)": null}, "structure": {"cell": {"a": 4.461, "b": 27.208, "c": 4.461}, "sites": [["La", "4c", 0, 0.1702, 0.25], ["Te", "4c", 0, 0.2952, 0.25], ["Te", "4c", 0, 0.5731, 0.25], ["Te", "4c", 0, 0.927, 0.25]], "relaxed_in": "BEEF-vdW", "starting_structure": "a calculated one from the Materials Project"}, "notes_on_the_results": {"notes": ["Sound, from the elastic constants by VASP's BEEF-vdW: in a polycrystal 2.80 km/s lengthwise and 1.60 in shear, from a bulk modulus of 28.3 GPa, a shear modulus of 16.4 GPa and a density of 6.40 g/cm³. Its acoustic impedance is 17.9 MRayl.", "The three waves' speeds in km/s are 3.58, 2.59 and 1.08 along a; 2.08, 1.09 and 1.08 along b; 3.58, 2.59 and 1.09 along c. Over all directions they range from 1.08 to 4.09.", "Debye temperature: 149 K, from a mean speed of 1.61 km/s, which is over the single crystal's directions and weights the slowest waves most.", "Cahill's model gives 0.31 W/(m K) at 300 K for the conductivity that its lattice would have as a glass, which is roughly the least that it could have.", "In BEEF-vdW it is a metal, whose electrons carry and scatter heat, so Slack's estimate is left out.", "A strain moves atoms by up to 0.11 Å, so a constant may depend on the strain's size."]}, "run_times": {"this_calculation": ["The learned potential PET-OMat, finite-difference Hessian to precondition DFT's relaxation, 7 runs (8 atoms): 10 to 16 s each on 4 vCPUs, summing to 84 s.", "VASP, BEEF-vdW relaxation in a fixed cell for the elastic constants, 7 runs (8 atoms, 15×15×15 k-mesh): from 45 min (3 steps) to 2.0 h (4 steps) on 16 vCPUs, summing to 9.9 h.", "VASP, BEEF-vdW single point for the elastic constants (8 atoms, 15×15×15 k-mesh): 11 min on 16 vCPUs (Intel Xeon).", "Together these used 162 vCPU-hours."]}}